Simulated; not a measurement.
{"formula": "Sc2PdGa", "space_group": "Fm-3m", "property": "relaxed structure and formation energy", "method": {"name": "r²SCAN", "program": "dft", "known_error": "On alloys and other crystals with few anions or none in our tests, it missed measured formation enthalpies by 0.05 eV per atom and volumes by 1.5% on average. Its competing phases and elements may have used any of our builds. Put on one zero, their energies agreed within 0.13 meV per atom in nine of ten, but about one magnetic run in fifty ended in another state."}, "notes": ["A learned potential took the relaxation's first steps, and DFT finished it. No distortion of lower symmetry was looked for, except any that an order of spins or orbitals brings, so the crystal may be unstable against one.", "The hull is built from a list of measured and predicted phases of these elements, in the same method. Most of those were relaxed by a learned potential and then loosely by DFT, which in a few left the potential's cell as it was.", "In our tests the cohesive energies of 22 transition metals missed by 0.4 eV per atom on average, and a compound carries its elements' errors in proportion.", "The states at the Fermi level are averaged over about 0.1 eV.", "The formation energy is relative to hcp Sc (ferromagnetic in r²SCAN, unlike the real metal; the moments lower that metal by about 40 meV per Sc atom), fcc Pd (ferromagnetic in r²SCAN, unlike the real metal; the moments lower that metal by about 10 meV per Pd atom) and α-Ga.", "The relaxed crystal is itself among the listed phases, one from the Materials Project."], "caution": "Some of these results are doubtful; see the notes after them.", "values": {"formation_energy_eV_per_atom": -0.779, "energy_above_hull_meV_per_atom": 17, "cohesive_energy_eV_per_atom": 4.53, "band_gap_eV": 0.0, "states_at_fermi_level_per_eV_per_atom": 0.61, "unenhanced_sommerfeld_coefficient_mJ_per_K2_per_mol_of_atoms": 1.43, "density_g_per_cm3": 6.0, "volume_Å3_per_atom": 18.41, "magnetic_order": "none", "dimensions_of_bonding": 3, "is_polar": false, "nearest_neighbours_Å": {"Sc–Ga": 2.88, "Sc–Pd": 2.88}, "neighbours": {"Sc": "4 Ga at 2.88 Å, 4 Pd at 2.88 Å and 6 Sc at 3.33 Å", "Pd": "8 Sc at 2.88 Å and 6 Ga at 3.33 Å", "Ga": "8 Sc at 2.88 Å and 6 Pd at 3.33 Å"}, "lowest_mixture_of_other_formulas": [{"formula": "Sc4Pd3Ga", "space_group": "R-3m", "share_of_atoms": 0.667, "formation_energy_eV_per_atom": -0.851, "structure_is_from": "Alexandria"}, {"formula": "ScGa", "space_group": "Cmcm", "share_of_atoms": 0.333, "formation_energy_eV_per_atom": -0.683, "structure_is_from": "the Materials Project"}], "energy_above_that_mixture_meV_per_atom": 17}, "structure": {"cell": {"a": 6.653}, "sites": [["Sc", "8c", 0.25, 0.25, 0.25], ["Pd", "4a", 0, 0, 0], ["Ga", "4b", 0.5, 0.5, 0.5]], "relaxed_in": "r²SCAN", "before_relaxation": {"source": "a calculated one from the Alexandria database", "space_group": "Fm-3m", "cell": {"a": 6.684}, "sites": [["Sc", "8c", 0.25, 0.25, 0.25], ["Pd", "4a", 0, 0, 0], ["Ga", "4b", 0.5, 0.5, 0.5]]}}, "notes_on_the_results": {"notes": ["Another structure of this formula, one from OQMD in space group P4/mmm, lies 12 meV per atom below the crystal. That structure has a formation energy of −0.790 eV per atom and 18.3 Å³ per atom, and is listed with 4 atoms in its primitive cell. On its own mesh of k-points, that structure's gap is zero in r²SCAN.", "No lower state came from starting with parallel or opposed spins."]}, "run_times": {"relaxation_and_ground_state": ["The learned potential PET-MAD, first guess at the structure, which DFT may not use (4 atoms): 16 s on 4 vCPUs (AMD EPYC).", "r²SCAN single point, 11 runs: from 4 s (4 atoms, 432 k-points, light settings) to 16 s (8 atoms, 256 k-points, spin-polarised, light settings) on 4 vCPUs (Intel Xeon), summing to 98 s.", "r²SCAN relaxation, 2 runs (4 atoms, 4 steps): 8 s (8×8×8 k-mesh) and 14 s (14×14×14 k-mesh) on 4 vCPUs (Intel Xeon).", "r²SCAN single point with band energies (4 atoms, 9×9×9 k-mesh, bands at 108 k-points): 9 s on 4 vCPUs (Intel Xeon).", "Together these used 9.7 vCPU-minutes."]}}